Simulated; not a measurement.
{"series": "dissociative adsorption, as the site changes (reaction: Mg(C₅H₅)₂(g) → MgC₅H₅* + C₅H₅*; crystal: AlN; face: (10-10); cover of the other sites: none)", "what_changes": "the site", "about": "These values are gathered from the members' own records, and the series may have further members that aren't given here. A pair of members is compared in the methods that have both. The methods disagree on it if two put it in opposite orders, each by more than any stated margin, and it's otherwise too close to tell if one is within that margin. Signs are counted likewise. A percentage is null where the mean size is within the margin. Agreement between methods doesn't show that they're right.", "quantities": [{"quantity": "the adsorption energy, in eV", "methods_and_checks": ["Plane-wave PAW DFT on slabs in the DFT code, with no zero-point terms. A learned potential proposed the structures, r²SCAN+rVV10 converged them, and any other method is a single point on those. This sort of step missed our check against measurements. Against 3 measured activation energies of hydrides' and HCl's sticking on Si(001) and Ge(001), with zero-point terms added and the lowest of our mechanisms for each, r²SCAN+rVV10 was off by 0.33 eV on average (98% of their mean size), and too low in each. On the same structures the error was 0.26 eV (77%) in HSE06-D3(BJ), 0.21 eV (62%) in rev-vdW-DF2, 0.19 eV (57%) in RPBE. An apparent activation energy of sticking is only a rough measure of the saddle's energy from the gas. RPBE has no dispersion term, so can put a state that dispersion binds, as it does a large adsorbed molecule, far too high. The methods' agreement is therefore also counted without it."], "members": [{"member": "at two bonded surface atoms (bare Al and bare N)", "note": "Its own record lists a doubt. Its path starts with a bond already parted, so its barrier may be only a later part's.", "r²SCAN+rVV10": -3.51, "HSE06-D3(BJ)": -3.94, "rev-vdW-DF2": -3.23, "RPBE": -1.4, "ωB97M-V": -3.6}, {"member": "at two top atoms that face each other across a trough (bare Al and bare N)", "note": "Its own record lists a doubt. Its path starts with a bond already parted, so its barrier may be only a later part's. In its lowest product a fragment is also bonded to a further atom of the surface, and other members may have missed such a form.", "r²SCAN+rVV10": -3.51, "HSE06-D3(BJ)": -3.95, "rev-vdW-DF2": -3.23, "RPBE": -1.39, "ωB97M-V": -3.6}], "agreement": {"margin": 0.03, "all methods but RPBE": {"on_each_member's_sign": {"agree": 2, "disagree": 0}, "on_each_pair's_order": {"agree": 0, "disagree": 0, "too_close_to_tell": 1}}, "all methods": {"on_each_member's_sign": {"agree": 2, "disagree": 0}, "on_each_pair's_order": {"agree": 0, "disagree": 0, "too_close_to_tell": 1}}, "HSE06-D3(BJ) against r²SCAN+rVV10": {"on_each_member's_sign": {"agree": 2, "disagree": 0}, "on_each_pair's_order": {"agree": 0, "disagree": 0, "too_close_to_tell": 1}, "mean_difference": -0.435, "mean_absolute_difference_as_percent_of_the_mean_size": 12.4, "mean_absolute_difference_in_changes_between_members_as_percent_of_their_mean_size": null}, "rev-vdW-DF2 against r²SCAN+rVV10": {"on_each_member's_sign": {"agree": 2, "disagree": 0}, "on_each_pair's_order": {"agree": 0, "disagree": 0, "too_close_to_tell": 1}, "mean_difference": 0.28, "mean_absolute_difference_as_percent_of_the_mean_size": 8.0, "mean_absolute_difference_in_changes_between_members_as_percent_of_their_mean_size": null}, "ωB97M-V against r²SCAN+rVV10": {"on_each_member's_sign": {"agree": 2, "disagree": 0}, "on_each_pair's_order": {"agree": 0, "disagree": 0, "too_close_to_tell": 1}, "mean_difference": -0.09, "mean_absolute_difference_as_percent_of_the_mean_size": 2.6, "mean_absolute_difference_in_changes_between_members_as_percent_of_their_mean_size": null}, "RPBE against r²SCAN+rVV10": {"on_each_member's_sign": {"agree": 2, "disagree": 0}, "on_each_pair's_order": {"agree": 0, "disagree": 0, "too_close_to_tell": 1}, "mean_difference": 2.12, "mean_absolute_difference_as_percent_of_the_mean_size": 60.3, "mean_absolute_difference_in_changes_between_members_as_percent_of_their_mean_size": null}}}]}